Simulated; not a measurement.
{"material": "amorphous SiO₂/largely crystalline HfO₂ with an oxide layer of 50% Ga and 50% V", "family": "dipole layers between amorphous silica and largely crystalline hafnia", "design": {"dopant": "V", "codopant": "Ga", "share": 50}, "added_cations_1e14_per_cm2": {"Ga": 3.63, "V": 3.63}, "method": "Learned potentials made this structure. NEP89 quenched the two films, and PET-MAD relaxed them, and then, with every mass set to 25 u, melted the middle of the stack at 5000 K, held it at 3200 K for 4.5 ps, cooled it to 1400 K in 9 ps and then to 100 K, and relaxed it. r²SCAN at 500 eV (PAW, Γ point, dipole correction) then relaxed it for up to 12 steps, towards 0.12 eV/Å. Atoms tagged 0 stayed where the potentials put them, and those tagged 2 moved as one body. The undoped stacks' and crystalline oxides' values were calculated beforehand in the DFT code, with the same PAW files. A threshold shift is the vacuum step of a blank, which is the same stack with a layer of HfO₂, less this stack's.", "check_against_measurements": "This method missed its check: for six elements, differences between mean shifts were 0.32 V off, where 0.25 was allowed and predicting no change gives 0.44. That supports a large change's direction, and not its size. The other quantities are unchecked. No measured shift was compared for Ga. No measured shift was compared for V.", "limits": "There is no silicon channel, gate metal or fixed charge, and the layer was put at the interface by hand. The potentials have no explicit long-range electrostatics. PET-MAD's energies favour large dipoles more than r²SCAN's do, so it probably exaggerates differences between layers. The slab's free faces can set its gap. The melt's height is fixed by an assumed volume for each oxide, which the added thickness mostly repeats.", "note": "This is one small glass. Its step scatters from glass to glass by 0.6 to 1.2 V, depending on the layer, so only the mean of many is a prediction. A state's shares are as the DFT code divides it among the atoms, and another division would give other shares.", "zero_of_the_shifts": "The blank only adds HfO₂ to HfO₂, which should shift nothing, yet its vacuum step lies 0.26 ± 0.05 V from that of the stack with no layer, for an unknown cause. So the zero of these shifts is unsure by about that much, and those from the blank were mostly more negative than the measured ones. This layer's mean shift is negative from the blank and positive from the stack with no layer, so the calculation doesn't show which way it moves a threshold.", "threshold_shift_of_all_cells_V": {"mean": -0.063, "standard_error": 0.073, "cells": 124, "mean_from_the_stack_with_no_layer": 0.216}, "r2SCAN": {"vacuum_step_hafnia_less_silica_eV": -1.654, "slab_gap_eV": 2.529, "highest_filled_state_shares": {"Si": 0.02, "O": 0.95, "Hf": 0.02, "Ga": 0.0, "V": 0.0}, "lowest_empty_state_shares": {"Si": 0.01, "O": 0.26, "Hf": 0.01, "Ga": 0.01, "V": 0.72}, "threshold_shift_V": -0.141, "largest_force_left_eV_per_angstrom": 0.095, "dopants": {"Ga": {"effective_coordination_number": 3.97, "oxygen_bond_angstrom": 1.859, "share_of_its_oxygens_on_Si": 0.08, "share_of_its_oxygens_on_Hf": 0.69}, "V": {"effective_coordination_number": 3.88, "oxygen_bond_angstrom": 1.719, "share_of_its_oxygens_on_Si": 0.07, "share_of_its_oxygens_on_Hf": 0.6}}, "Si_O_Si_bridges": 46, "oxygens_on_one_Si": 4, "O_O_bonds": 0}, "structure_from_the_learned_potentials": {"cell_angstrom": [10.5, 10.5, 29.0], "elements": "Si O O Si O O Si O O O O O O O O O O O Si Si O Si O O O O Si Si O O Si O O Si Si O Si O Si Si O O O O Si Si O O O O O O O Si Si O O O Si Si Si O O Si O O O Si O O O Si O O O O Hf O O O O Hf O O O O Hf O O O O O O Hf O Hf O O Hf O O O O Hf Hf Hf Hf Hf O Hf Hf Hf Hf O Hf Hf Hf O Hf O O O O Hf O Hf O O O O O O O O O O Hf O O Hf O Hf O O O O Ga O V V O O O O O Ga O Ga V O O V O O O O O Ga", "tags": "001001101000110110010000100110111011001001111000011011011100100101110101111211211112112222121222212212221121211121221122111221112212122211222112111111111111111111111111", "positions_angstrom": [[9.808, 4.388, 5.903], [6.827, 3.411, 7.696], [0.216, 4.924, 14.049], [0.954, 9.727, 6.35], [6.502, 7.398, 5.354], [4.897, 6.826, 9.807], [3.02, 4.538, 9.128], [2.878, 5.903, 8.258], [8.492, 7.759, 9.612], [0.759, 0.532, 5.364], [5.803, 4.938, 5.906], [9.678, 7.114, 7.358], [5.272, 6.142, 12.345], [4.329, 0.579, 11.334], [9.866, 4.404, 7.517], [2.819, 8.208, 9.106], [9.71, 0.913, 11.759], [4.779, 7.23, 7.191], [6.358, 0.833, 6.338], [8.623, 10.498, 11.016], [8.28, 4.0, 5.508], [10.03, 7.358, 5.795], [0.396, 3.266, 5.41], [7.738, 0.859, 7.237], [8.486, 4.056, 12.346], [0.888, 8.255, 5.669], [6.811, 3.658, 6.1], [9.342, 7.662, 10.967], [2.068, 9.694, 11.009], [4.859, 0.7, 7.054], [10.378, 3.983, 9.017], [2.926, 7.226, 11.548], [5.802, 2.37, 12.472], [3.263, 0.778, 7.488], [5.948, 3.532, 9.071], [3.489, 4.841, 10.68], [3.914, 7.117, 8.534], [10.159, 9.804, 7.372], [5.778, 1.307, 11.224], [6.037, 6.415, 6.549], [4.265, 3.652, 8.515], [9.494, 5.011, 9.924], [5.901, 2.108, 9.83], [1.51, 3.981, 9.066], [4.185, 6.248, 11.179], [0.844, 1.93, 6.215], [7.196, 6.24, 7.708], [6.655, 10.052, 5.357], [10.175, 5.834, 5.228], [1.816, 1.683, 11.103], [6.869, 4.491, 10.151], [2.39, 1.992, 6.778], [0.465, 7.612, 10.66], [2.857, 0.553, 10.632], [7.415, 8.677, 5.751], [8.955, 9.054, 11.669], [10.109, 2.622, 9.895], [3.154, 0.828, 9.076], [9.21, 0.554, 7.884], [8.287, 7.394, 8.126], [0.249, 2.052, 11.291], [6.299, 2.237, 5.493], [8.869, 8.301, 5.107], [2.019, 8.15, 10.555], [10.222, 1.77, 7.414], [8.987, 3.054, 14.749], [7.063, 0.341, 11.35], [9.693, 3.798, 13.477], [7.6, 8.695, 7.394], [8.909, 0.192, 9.427], [2.43, 9.941, 7.018], [8.256, 4.958, 11.009], [6.309, 2.802, 20.073], [1.609, 2.508, 15.132], [7.484, 2.84, 17.754], [6.18, 9.081, 23.882], [9.21, 2.851, 16.73], [2.778, 5.518, 20.212], [2.681, 9.084, 23.884], [1.019, 10.27, 18.446], [5.802, 9.956, 16.401], [7.899, 6.813, 19.767], [9.67, 0.295, 20.231], [4.426, 6.678, 21.879], [1.691, 2.311, 17.788], [7.848, 8.207, 17.979], [4.424, 2.68, 23.456], [9.678, 6.642, 23.841], [0.928, 9.403, 22.07], [2.678, 3.829, 23.893], [6.154, 5.497, 20.219], [6.175, 1.388, 23.826], [2.685, 0.3, 20.294], [2.678, 0.018, 22.35], [0.92, 1.433, 21.871], [6.18, 0.019, 22.354], [4.424, 1.428, 21.87], [3.749, 6.22, 14.939], [9.679, 0.022, 22.356], [9.68, 9.086, 23.888], [9.591, 5.61, 20.218], [4.429, 9.401, 22.065], [7.928, 1.432, 21.874], [4.43, 7.934, 23.46], [0.951, 1.516, 19.692], [7.98, 1.633, 19.668], [0.925, 2.68, 23.461], [2.737, 4.17, 18.446], [6.173, 3.829, 23.883], [0.787, 6.762, 19.757], [6.156, 4.152, 18.602], [2.118, 4.714, 14.755], [7.931, 7.935, 23.461], [9.532, 8.142, 20.075], [6.176, 5.269, 22.36], [2.677, 5.27, 22.366], [4.356, 6.905, 19.732], [4.496, 5.56, 18.108], [0.929, 7.937, 23.466], [9.676, 1.39, 23.831], [6.121, 6.846, 15.649], [4.293, 0.112, 18.44], [1.193, 5.519, 18.272], [9.678, 5.272, 22.367], [7.931, 6.681, 21.878], [9.61, 9.421, 18.589], [2.57, 8.009, 19.679], [6.182, 0.287, 20.14], [7.929, 4.155, 22.073], [7.932, 9.403, 22.068], [2.576, 2.786, 20.006], [2.678, 6.642, 23.837], [6.098, 8.038, 19.857], [2.674, 1.387, 23.821], [0.927, 4.156, 22.078], [6.181, 6.639, 23.831], [6.121, 9.547, 18.43], [2.775, 4.303, 16.483], [4.423, 4.152, 22.068], [7.926, 2.683, 23.46], [9.675, 3.832, 23.893], [4.405, 1.643, 19.806], [9.756, 2.464, 18.957], [0.924, 6.683, 21.883], [4.424, 8.094, 17.841], [5.997, 4.251, 14.524], [5.39, 5.983, 14.117], [0.295, 3.018, 12.557], [5.035, 3.014, 13.889], [0.117, 6.27, 16.725], [7.948, 0.152, 18.291], [2.718, 0.128, 16.164], [0.16, 7.702, 17.921], [4.37, 9.674, 14.225], [10.256, 1.07, 16.414], [2.754, 9.608, 18.8], [7.497, 5.657, 18.039], [4.42, 6.762, 16.576], [1.462, 1.391, 16.322], [1.39, 6.503, 15.722], [8.532, 6.447, 11.687], [4.461, 0.06, 15.529], [3.556, 3.759, 13.561], [4.85, 1.763, 15.066], [4.506, 3.013, 18.294], [10.036, 4.593, 16.778], [9.248, 6.91, 15.851], [7.645, 6.88, 16.648]]}, "structure_after_r2SCAN": {"cell_angstrom": [10.5, 10.5, 29.0], "elements": "Si O O Si O O Si O O O O O O O O O O O Si Si O Si O O O O Si Si O O Si O O Si Si O Si O Si Si O O O O Si Si O O O O O O O Si Si O O O Si Si Si O O Si O O O Si O O O Si O O O O Hf O O O O Hf O O O O Hf O O O O O O Hf O Hf O O Hf O O O O Hf Hf Hf Hf Hf O Hf Hf Hf Hf O Hf Hf Hf O Hf O O O O Hf O Hf O O O O O O O O O O Hf O O Hf O Hf O O O O Ga O V V O O O O O Ga O Ga V O O V O O O O O Ga", "tags": "001001101000110110010000100110111011001001111000011011011100100101110101111211211112112222121222212212221121211121221122111221112212122211222112111111111111111111111111", "positions_angstrom": [[9.808, 4.388, 5.903], [6.827, 3.411, 7.696], [-0.087, 5.127, 13.855], [0.954, 9.727, 6.35], [6.502, 7.398, 5.354], [4.88, 6.849, 9.812], [3.01, 4.533, 9.112], [2.878, 5.903, 8.258], [8.477, 7.791, 9.602], [0.759, 0.532, 5.364], [5.803, 4.938, 5.906], [9.678, 7.114, 7.358], [5.204, 6.183, 12.332], [4.352, 0.614, 11.314], [9.866, 4.404, 7.517], [2.8, 8.204, 9.097], [9.781, 0.903, 11.757], [4.779, 7.23, 7.191], [6.358, 0.833, 6.338], [8.613, 10.567, 11.038], [8.28, 4.0, 5.508], [10.03, 7.358, 5.795], [0.396, 3.266, 5.41], [7.738, 0.859, 7.237], [8.328, 4.04, 12.192], [0.888, 8.255, 5.669], [6.811, 3.658, 6.1], [9.3, 7.714, 10.972], [2.091, 9.729, 11.0], [4.859, 0.7, 7.054], [10.369, 3.993, 9.012], [2.862, 7.225, 11.528], [5.618, 2.531, 12.464], [3.263, 0.778, 7.488], [5.929, 3.562, 9.047], [3.473, 4.851, 10.659], [3.914, 7.117, 8.534], [10.159, 9.804, 7.372], [5.763, 1.419, 11.26], [6.037, 6.415, 6.549], [4.265, 3.652, 8.515], [9.45, 5.027, 9.875], [5.923, 2.161, 9.843], [1.5, 3.988, 9.055], [4.134, 6.268, 11.155], [0.844, 1.93, 6.215], [7.196, 6.24, 7.708], [6.655, 10.052, 5.357], [10.175, 5.834, 5.228], [1.842, 1.738, 11.157], [6.785, 4.598, 10.076], [2.39, 1.992, 6.778], [0.423, 7.698, 10.669], [2.867, 0.599, 10.642], [7.415, 8.677, 5.751], [8.859, 9.093, 11.67], [10.12, 2.636, 9.897], [3.132, 0.863, 9.076], [9.21, 0.554, 7.884], [8.287, 7.394, 8.126], [0.261, 2.095, 11.301], [6.299, 2.237, 5.493], [8.869, 8.301, 5.107], [1.991, 8.19, 10.54], [10.222, 1.77, 7.414], [8.744, 3.208, 14.616], [7.093, 0.515, 11.446], [9.498, 3.89, 13.352], [7.6, 8.695, 7.394], [8.884, 0.221, 9.438], [2.43, 9.941, 7.018], [8.18, 5.016, 10.915], [5.847, 3.161, 19.901], [1.229, 2.742, 15.002], [7.031, 3.188, 17.581], [5.693, 9.45, 23.698], [8.797, 3.158, 16.615], [2.301, 5.872, 20.031], [2.195, 9.453, 23.7], [0.562, 10.588, 18.279], [5.354, 10.154, 16.211], [7.438, 7.166, 19.592], [9.191, 0.653, 20.044], [3.94, 7.047, 21.696], [1.245, 2.611, 17.624], [7.406, 8.55, 17.805], [3.938, 3.049, 23.272], [9.191, 7.011, 23.657], [0.442, 9.772, 21.887], [2.191, 4.198, 23.709], [5.669, 5.853, 20.038], [5.689, 1.756, 23.643], [2.225, 0.637, 20.097], [2.192, 0.387, 22.166], [0.434, 1.802, 21.687], [5.694, 0.388, 22.17], [3.937, 1.797, 21.686], [3.402, 6.445, 14.783], [9.193, 0.391, 22.173], [9.193, 9.455, 23.704], [9.12, 5.968, 20.03], [3.942, 9.77, 21.881], [7.442, 1.8, 21.69], [3.943, 8.303, 23.276], [0.491, 1.84, 19.523], [7.501, 1.977, 19.485], [0.439, 3.049, 23.277], [2.27, 4.5, 18.292], [5.686, 4.198, 23.7], [0.316, 7.108, 19.559], [5.698, 4.494, 18.426], [1.797, 4.968, 14.57], [7.444, 8.304, 23.277], [9.07, 8.505, 19.883], [5.69, 5.638, 22.176], [2.19, 5.639, 22.182], [3.875, 7.248, 19.554], [4.019, 5.898, 17.929], [0.442, 8.306, 23.282], [9.19, 1.759, 23.647], [5.719, 7.137, 15.554], [3.854, 0.461, 18.262], [0.737, 5.859, 18.074], [9.192, 5.641, 22.183], [7.445, 7.05, 21.695], [9.15, 9.768, 18.386], [2.091, 8.364, 19.504], [5.719, 0.651, 19.956], [7.442, 4.524, 21.89], [7.446, 9.772, 21.884], [2.095, 3.13, 19.848], [2.192, 7.01, 23.653], [5.62, 8.388, 19.659], [2.188, 1.756, 23.638], [0.441, 4.525, 21.895], [5.695, 7.008, 23.647], [5.67, 9.886, 18.254], [2.302, 4.576, 16.329], [3.937, 4.521, 21.884], [7.44, 3.052, 23.277], [9.189, 4.2, 23.709], [3.941, 1.989, 19.629], [9.305, 2.8, 18.77], [0.438, 7.052, 21.699], [3.916, 8.433, 17.672], [5.674, 4.417, 14.584], [5.099, 6.145, 14.096], [0.189, 3.116, 12.526], [4.754, 3.206, 13.823], [-0.297, 6.59, 16.514], [7.473, 0.498, 18.101], [2.27, 0.337, 16.065], [-0.303, 8.028, 17.722], [3.876, 9.928, 14.057], [9.821, 1.346, 16.303], [2.308, 9.941, 18.58], [7.053, 6.004, 17.887], [3.989, 7.097, 16.416], [1.022, 1.634, 16.186], [0.992, 6.776, 15.519], [8.501, 6.467, 11.651], [3.985, 0.266, 15.389], [3.304, 3.974, 13.445], [4.429, 1.972, 14.967], [4.039, 3.365, 18.141], [9.545, 4.939, 16.599], [8.839, 7.259, 15.634], [7.271, 7.218, 16.494]]}, "run_times": ["melt and quench of 2 cells with the learned potential PET-MAD, 64 runs (168 atoms): 2,579 to 6,578 s each on 4 vCPUs (AMD EPYC, Intel Xeon).", "r²SCAN relaxation, 128 runs (168 atoms): 126 to 1,663 s each on 16 vCPUs (AMD EPYC, Intel Xeon).", "HSE06 single point, 4 runs (168 atoms): 616 to 1,709 s each on 16 vCPUs (AMD EPYC, Intel Xeon)."]}